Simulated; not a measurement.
{"material": "amorphous SiO₂/largely crystalline HfO₂ with an oxide layer of 75% Zr and 25% Mg", "family": "dipole layers between amorphous silica and largely crystalline hafnia", "design": {"dopant": "Mg", "codopant": "Zr", "share": 75}, "added_cations_1e14_per_cm2": {"Mg": 1.81, "Zr": 5.44}, "method": "Learned potentials made this structure. NEP89 quenched the two films, and PET-MAD relaxed them, and then, with every mass set to 25 u, melted the middle of the stack at 5000 K, held it at 3200 K for 4.5 ps, cooled it to 1400 K in 9 ps and then to 100 K, and relaxed it. r²SCAN at 500 eV (PAW, Γ point, dipole correction) then relaxed it for up to 12 steps, towards 0.12 eV/Å. Atoms tagged 0 stayed where the potentials put them, and those tagged 2 moved as one body. The undoped stacks' and crystalline oxides' values were calculated beforehand in the DFT code, with the same PAW files. A threshold shift is the vacuum step of a blank, which is the same stack with a layer of HfO₂, less this stack's.", "check_against_measurements": "This method missed its check: for six elements, differences between mean shifts were 0.32 V off, where 0.25 was allowed and predicting no change gives 0.44. That supports a large change's direction, and not its size. The other quantities are unchecked. No measured shift was compared for Zr.", "limits": "There is no silicon channel, gate metal or fixed charge, and the layer was put at the interface by hand. The potentials have no explicit long-range electrostatics. PET-MAD's energies favour large dipoles more than r²SCAN's do, so it probably exaggerates differences between layers. The slab's free faces can set its gap. The melt's height is fixed by an assumed volume for each oxide, which the added thickness mostly repeats.", "note": "This is one small glass. Its step scatters from glass to glass by 0.6 to 1.2 V, depending on the layer, so only the mean of many is a prediction. A state's shares are as the DFT code divides it among the atoms, and another division would give other shares.", "zero_of_the_shifts": "The blank only adds HfO₂ to HfO₂, which should shift nothing, yet its vacuum step lies 0.26 ± 0.05 V from that of the stack with no layer, for an unknown cause. So the zero of these shifts is unsure by about that much, and those from the blank were mostly more negative than the measured ones. This layer's mean shift is negative from the blank and positive from the stack with no layer, so the calculation doesn't show which way it moves a threshold.", "threshold_shift_of_all_cells_V": {"mean": -0.092, "standard_error": 0.061, "cells": 128, "mean_from_the_stack_with_no_layer": 0.173}, "r2SCAN": {"vacuum_step_hafnia_less_silica_eV": -0.955, "slab_gap_eV": 4.178, "highest_filled_state_shares": {"O": 0.94, "Si": 0.0, "Hf": 0.05, "Zr": 0.01, "Mg": 0.0}, "lowest_empty_state_shares": {"O": 0.41, "Si": 0.01, "Hf": 0.36, "Zr": 0.21, "Mg": 0.02}, "threshold_shift_V": -0.663, "largest_force_left_eV_per_angstrom": 0.109, "dopants": {"Mg": {"effective_coordination_number": 4.32, "oxygen_bond_angstrom": 1.994, "share_of_its_oxygens_on_Si": 0.78, "share_of_its_oxygens_on_Hf": 0.33}, "Zr": {"effective_coordination_number": 5.19, "oxygen_bond_angstrom": 2.07, "share_of_its_oxygens_on_Si": 0.37, "share_of_its_oxygens_on_Hf": 0.59}}, "Si_O_Si_bridges": 40, "oxygens_on_one_Si": 16, "O_O_bonds": 0}, "structure_from_the_learned_potentials": {"cell_angstrom": [10.5, 10.5, 29.0], "elements": "O O O O Si O Si O O O O O Si O O Si Si Si O Si Si O O O Si O Si O O Si O O O Si O O O O O Si Si O O Si O O O O O Si Si O O O O O O Si Si O Si O O O Si Si O O Si O O Si O O Hf Hf O O O O O O O O O Hf Hf O Hf O Hf Hf Hf Hf O O Hf O Hf O O O O O O O O Hf Hf O Hf Hf Hf O O O Hf O O O O O O Hf O Hf O O O O O O Hf Hf O O O Hf O O O O Hf Hf Zr O Zr Zr O O Mg O O O Zr Zr O O O O O O O Zr O Mg", "tags": "1011000011011110101110010000111011011111000100010111010000001110010100101121121211222112121112222122121112122222112222212112111112122121111222121111111111111111111111", "positions_angstrom": [[4.183, 8.769, 9.427], [8.443, 6.073, 7.859], [5.094, 7.488, 17.846], [1.73, 9.285, 12.455], [9.724, 2.888, 8.341], [2.887, 0.908, 8.045], [4.263, 3.494, 7.013], [10.034, 6.24, 5.85], [0.881, 9.101, 10.153], [2.234, 2.043, 13.021], [4.219, 4.968, 6.346], [9.706, 6.465, 10.463], [3.504, 1.802, 9.276], [5.863, 6.715, 9.856], [9.673, 8.498, 12.12], [7.697, 0.242, 5.87], [1.876, 2.922, 11.723], [8.454, 5.959, 6.226], [4.425, 9.544, 11.773], [5.617, 7.702, 16.283], [6.667, 5.866, 11.006], [3.634, 6.554, 8.208], [2.22, 6.694, 6.044], [0.29, 3.057, 11.496], [1.938, 1.7, 6.959], [7.77, 4.581, 5.636], [6.352, 8.117, 6.13], [4.83, 7.526, 5.986], [7.665, 4.93, 10.117], [5.07, 9.895, 10.318], [8.512, 2.314, 12.428], [3.028, 2.708, 6.257], [8.921, 8.86, 9.074], [8.967, 5.52, 9.328], [8.655, 2.882, 7.153], [9.234, 2.01, 9.664], [5.395, 3.654, 17.942], [5.609, 5.128, 11.943], [2.454, 2.101, 10.438], [9.602, 1.988, 11.28], [7.491, 9.409, 8.514], [9.236, 10.458, 5.427], [0.541, 7.594, 7.944], [0.321, 9.535, 11.715], [6.641, 9.567, 5.398], [3.904, 3.24, 8.605], [10.012, 4.357, 8.975], [6.626, 9.725, 9.876], [6.643, 8.289, 7.713], [4.329, 7.096, 9.559], [10.178, 5.574, 14.774], [7.464, 0.923, 14.922], [7.672, 0.173, 7.505], [7.62, 6.803, 11.951], [0.144, 10.117, 7.712], [0.609, 8.67, 5.543], [5.844, 3.1, 6.842], [0.024, 8.908, 8.792], [0.727, 7.261, 6.344], [7.322, 1.73, 5.318], [9.238, 6.946, 11.985], [3.542, 7.266, 13.569], [3.433, 6.755, 10.852], [1.306, 0.767, 5.787], [0.179, 10.134, 6.081], [2.007, 5.799, 16.791], [0.671, 2.4, 7.76], [9.879, 6.216, 13.293], [3.73, 6.478, 6.61], [7.495, 7.1, 5.584], [4.715, 0.912, 9.864], [7.357, 3.101, 6.225], [7.678, 5.539, 19.688], [6.859, 8.792, 16.144], [7.43, 7.195, 23.254], [1.323, 4.043, 19.644], [9.873, 9.302, 15.945], [8.577, 1.946, 23.681], [4.924, 1.864, 19.923], [8.904, 3.697, 21.868], [2.212, 7.224, 17.62], [7.566, 7.016, 17.752], [3.327, 5.442, 23.679], [0.93, 3.693, 21.676], [0.89, 8.945, 23.634], [0.976, 0.031, 19.583], [9.045, 5.68, 18.044], [8.579, 8.944, 23.682], [3.322, 1.869, 14.644], [6.178, 3.698, 21.669], [5.968, 0.218, 15.881], [0.703, 0.192, 16.273], [3.579, 8.872, 18.231], [7.43, 3.696, 23.255], [3.333, 8.949, 23.678], [6.137, 8.947, 23.623], [4.769, 8.948, 22.148], [7.464, 1.864, 19.766], [10.021, 8.946, 22.159], [3.332, 1.946, 23.678], [10.379, 8.968, 20.153], [3.649, 3.696, 21.861], [9.857, 1.838, 16.272], [5.688, 6.294, 15.54], [2.338, 8.84, 19.772], [3.653, 7.196, 21.868], [10.056, 7.461, 18.167], [4.769, 1.948, 22.148], [7.432, 0.194, 23.255], [0.888, 1.947, 23.636], [10.02, 1.947, 22.16], [2.182, 3.694, 23.258], [6.314, 0.11, 19.506], [2.171, 10.384, 14.873], [8.902, 7.199, 21.863], [6.132, 5.446, 23.626], [2.182, 7.196, 23.259], [6.179, 7.194, 21.667], [0.931, 7.198, 21.675], [5.214, 5.456, 20.056], [3.652, 0.198, 21.862], [2.326, 2.406, 19.043], [4.701, 0.354, 14.228], [2.187, 0.195, 23.26], [1.233, 5.905, 15.318], [6.357, 7.141, 19.511], [10.248, 5.432, 19.928], [10.327, 1.904, 19.892], [7.507, 8.97, 19.396], [0.885, 5.45, 23.627], [0.87, 4.766, 17.597], [8.575, 5.448, 23.678], [4.766, 5.445, 22.15], [4.033, 2.096, 18.116], [6.136, 1.948, 23.622], [2.122, 2.141, 16.194], [2.338, 5.618, 19.83], [1.039, 7.226, 19.56], [7.006, 3.731, 15.052], [8.905, 0.196, 21.869], [0.931, 0.195, 21.679], [6.18, 0.195, 21.669], [8.613, 8.849, 17.468], [10.016, 5.449, 22.154], [6.574, 3.861, 19.597], [4.084, 3.888, 14.231], [8.419, 2.586, 14.444], [8.893, 1.761, 18.329], [10.125, 3.938, 14.597], [9.197, 5.897, 15.994], [0.638, 3.342, 16.157], [4.956, 8.94, 19.951], [4.841, 2.036, 16.143], [2.102, 10.321, 17.768], [5.251, 4.344, 15.874], [3.834, 5.486, 12.741], [2.453, 4.406, 11.884], [4.83, 0.113, 17.935], [3.359, 4.969, 16.66], [4.418, 8.781, 15.814], [10.047, 10.484, 18.151], [7.443, 0.374, 17.641], [10.212, 0.496, 11.611], [3.467, 9.236, 13.805], [8.414, 3.691, 18.054], [2.75, 8.581, 10.948]]}, "structure_after_r2SCAN": {"cell_angstrom": [10.5, 10.5, 29.0], "elements": "O O O O Si O Si O O O O O Si O O Si Si Si O Si Si O O O Si O Si O O Si O O O Si O O O O O Si Si O O Si O O O O O Si Si O O O O O O Si Si O Si O O O Si Si O O Si O O Si O O Hf Hf O O O O O O O O O Hf Hf O Hf O Hf Hf Hf Hf O O Hf O Hf O O O O O O O O Hf Hf O Hf Hf Hf O O O Hf O O O O O O Hf O Hf O O O O O O Hf Hf O O O Hf O O O O Hf Hf Zr O Zr Zr O O Mg O O O Zr Zr O O O O O O O Zr O Mg", "tags": "1011000011011110101110010000111011011111000100010111010000001110010100101121121211222112121112222122121112122222112222212112111112122121111222121111111111111111111111", "positions_angstrom": [[4.194, 8.816, 9.359], [8.443, 6.073, 7.859], [5.135, 7.675, 17.598], [1.689, 9.334, 12.423], [9.724, 2.888, 8.341], [2.887, 0.908, 8.045], [4.263, 3.494, 7.013], [10.034, 6.24, 5.85], [0.885, 9.162, 10.13], [2.11, 2.224, 12.968], [4.219, 4.968, 6.346], [9.691, 6.551, 10.368], [3.494, 1.812, 9.27], [5.872, 6.746, 9.781], [9.582, 8.65, 11.982], [7.697, 0.242, 5.87], [1.819, 3.036, 11.615], [8.454, 5.959, 6.226], [4.403, 9.56, 11.707], [5.664, 7.864, 16.041], [6.657, 5.91, 10.948], [3.634, 6.554, 8.208], [2.22, 6.694, 6.044], [0.245, 3.161, 11.344], [1.938, 1.7, 6.959], [7.77, 4.581, 5.636], [6.352, 8.117, 6.13], [4.83, 7.526, 5.986], [7.673, 4.945, 10.118], [5.068, 9.926, 10.271], [8.475, 2.432, 12.29], [3.028, 2.708, 6.257], [8.92, 8.865, 9.066], [8.968, 5.523, 9.311], [8.655, 2.882, 7.153], [9.199, 1.979, 9.605], [5.385, 3.853, 17.665], [5.584, 5.2, 11.879], [2.432, 2.108, 10.419], [9.586, 2.056, 11.2], [7.491, 9.409, 8.514], [9.236, 10.458, 5.427], [0.541, 7.594, 7.944], [0.304, 9.631, 11.674], [6.641, 9.567, 5.398], [3.904, 3.24, 8.605], [10.012, 4.357, 8.975], [6.63, 9.744, 9.868], [6.643, 8.289, 7.713], [4.346, 7.154, 9.511], [10.223, 5.746, 14.559], [7.539, 1.102, 14.685], [7.672, 0.173, 7.505], [7.583, 6.914, 11.847], [0.144, 10.117, 7.712], [0.609, 8.67, 5.543], [5.844, 3.1, 6.842], [0.024, 8.908, 8.792], [0.727, 7.261, 6.344], [7.322, 1.73, 5.318], [9.192, 7.089, 11.85], [3.491, 7.368, 13.437], [3.437, 6.821, 10.787], [1.306, 0.767, 5.787], [0.179, 10.134, 6.081], [2.047, 6.009, 16.531], [0.671, 2.4, 7.76], [9.912, 6.376, 13.096], [3.73, 6.478, 6.61], [7.495, 7.1, 5.584], [4.72, 0.946, 9.851], [7.357, 3.101, 6.225], [7.705, 5.748, 19.412], [6.877, 8.983, 15.881], [7.449, 7.427, 22.951], [1.362, 4.26, 19.363], [9.891, 9.504, 15.666], [8.597, 2.177, 23.379], [4.932, 2.073, 19.617], [8.923, 3.929, 21.566], [2.242, 7.433, 17.346], [7.6, 7.226, 17.472], [3.347, 5.674, 23.377], [0.949, 3.924, 21.373], [0.91, 9.177, 23.332], [1.008, 0.26, 19.299], [9.073, 5.877, 17.783], [8.598, 9.175, 23.379], [3.38, 2.013, 14.442], [6.198, 3.929, 21.367], [6.036, 0.423, 15.622], [0.708, 0.377, 16.03], [3.621, 9.075, 17.964], [7.449, 3.927, 22.953], [3.353, 9.181, 23.376], [6.156, 9.179, 23.32], [4.789, 9.179, 21.846], [7.482, 2.086, 19.49], [10.04, 9.178, 21.857], [3.352, 2.178, 23.375], [10.4, 9.199, 19.846], [3.668, 3.927, 21.558], [9.935, 2.053, 15.992], [5.738, 6.468, 15.28], [2.367, 9.058, 19.497], [3.673, 7.428, 21.566], [10.086, 7.67, 17.876], [4.788, 2.179, 21.846], [7.452, 0.426, 22.952], [0.908, 2.179, 23.334], [10.04, 2.178, 21.858], [2.202, 3.926, 22.956], [6.328, 0.339, 19.215], [2.219, 10.577, 14.702], [8.921, 7.43, 21.561], [6.152, 5.678, 23.323], [2.202, 7.427, 22.957], [6.199, 7.426, 21.365], [0.951, 7.43, 21.372], [5.241, 5.682, 19.75], [3.672, 0.43, 21.559], [2.34, 2.587, 18.826], [4.733, 0.495, 14.006], [2.207, 0.427, 22.958], [1.267, 6.127, 15.068], [6.403, 7.353, 19.238], [10.281, 5.652, 19.631], [10.332, 2.137, 19.604], [7.535, 9.202, 19.104], [0.904, 5.682, 23.324], [0.916, 4.966, 17.324], [8.594, 5.68, 23.376], [4.786, 5.677, 21.848], [4.007, 2.276, 17.81], [6.156, 2.18, 23.32], [2.278, 2.342, 16.067], [2.369, 5.835, 19.543], [1.072, 7.454, 19.273], [7.065, 3.927, 14.847], [8.925, 0.427, 21.567], [0.951, 0.426, 21.377], [6.2, 0.427, 21.366], [8.646, 9.05, 17.205], [10.036, 5.681, 21.852], [6.575, 4.08, 19.301], [4.092, 4.005, 14.026], [8.49, 2.781, 14.28], [8.902, 1.988, 18.064], [10.218, 4.118, 14.364], [9.217, 6.066, 15.748], [0.773, 3.523, 15.894], [4.985, 9.173, 19.663], [4.935, 2.23, 15.88], [2.135, 10.526, 17.51], [5.294, 4.513, 15.634], [3.779, 5.591, 12.61], [2.422, 4.509, 11.702], [4.851, 0.314, 17.637], [3.392, 5.176, 16.385], [4.415, 8.905, 15.608], [10.07, 10.719, 17.87], [7.463, 0.608, 17.362], [10.254, 0.614, 11.606], [3.484, 9.338, 13.703], [8.403, 3.901, 17.756], [2.72, 8.607, 10.927]]}, "run_times": ["melt and quench of 2 cells with the learned potential PET-MAD, 64 runs (166 atoms): 2,265 to 5,915 s each on 4 vCPUs (AMD EPYC, Intel Xeon).", "r²SCAN relaxation, 128 runs (166 atoms): 116 to 1,186 s each on 16 vCPUs (AMD EPYC, Intel Xeon).", "HSE06 single point, 4 runs (166 atoms): 663 to 795 s each on 16 vCPUs (AMD EPYC, Intel Xeon)."]}